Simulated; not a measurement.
{"formula": "CsRbNiI4", "space_group": "P2_1/m", "property": "relaxed structure and formation energy", "method": {"name": "r²SCAN+U+rVV10 (U = 2.4 eV on Ni)", "program": "our DFT code", "known_error": "On oxides and halides with a U in our tests, it missed measured formation enthalpies by 0.03 eV per atom and volumes by 2% on average. Its competing phases and elements may have used any of our builds. Put on one zero, their energies agreed within 0.13 meV per atom in nine of ten, but about one magnetic run in fifty ended in another state."}, "notes": ["A learned potential took the relaxation's first steps, and DFT finished it. No distortion of lower symmetry was looked for, except any that an order of spins or orbitals brings, so the crystal may be unstable against one.", "The values with spin–orbit coupling rest on a further run, with no atom moved and the spins started along c. All the others leave it out. In our tests on six compounds, our DFT code and VASP differed by 0.01 eV per atom on average in the coupling's effect on the formation energy.", "The hull is built from a list of measured and predicted phases of these elements, in the same method. Most of those were relaxed by a learned potential and then loosely by DFT, which in a few left the potential's cell as it was.", "The energies of the metals with a U, and of O₂, F₂ and Cl₂, each have a shift that is fitted to measured formation enthalpies.", "A label such as I1 counts that element's sites, in the structure's order.", "The formation energy is relative to bcc Cs, bcc Rb, Ni's fitted energy and solid I₂.", "Our list of phases has no other structure of this formula, so none was compared.", "Its gap is called direct or indirect in the zone of the magnetic cell, which is twice as large as the crystal's primitive cell and folds its bands.", "In our tests on five chlorides and bromides, the gap in r²SCAN with a U was up to 1.5 eV too narrow.", "With spin–orbit coupling a gap in r²SCAN+U+rVV10 is usually too narrow, so it needn't be nearer the real one than the gap without.", "r²SCAN+U+rVV10 can choose the wrong magnetic order, or give one to a crystal that really has none."], "caution": "Some of these results are doubtful; see the notes after them.", "values": {"formation_energy_eV_per_atom": -1.108, "energy_above_hull_meV_per_atom": 18, "band_gap_eV": 1.83, "gap_is_direct": false, "least_direct_gap_eV": 1.86, "density_g_per_cm3": 4.38, "volume_Å3_per_atom": 42.46, "magnetic_order": "antiferromagnetic", "kind_of_order_is_decided_in_this_method": true, "net_moment_μB_per_formula_unit": 0.0, "formation_energy_with_spin_orbit_eV_per_atom": -1.094, "band_gap_with_spin_orbit_eV": 1.62, "dimensions_of_bonding": 3, "is_polar": false, "nearest_neighbours_Å": {"Ni–I": 2.58, "Rb–I": 3.68, "Cs–I": 3.86}, "neighbours": {"Cs": "9 I at 3.86 to 4.53 Å and 1 Ni at 4.34 Å [2 more I at 4.89 Å]", "Rb": "9 I at 3.68 to 4.17 Å and 2 Ni at 3.96 and 4.04 Å", "Ni": "4 I (3 at 2.58 and 1 at 2.60 Å) [NiI₄ tetrahedron, angles 104 to 127°]", "I1": "1 Ni at 2.60 Å, 4 Rb (1 at 3.68, 1 at 3.82 and 2 at 4.17 Å) and 1 Cs at 3.86 Å", "I2": "1 Ni at 2.58 Å, 1 Rb at 3.71 Å and 4 Cs (1 at 4.02, 2 at 4.05 and 1 at 4.53 Å)", "I3": "1 Ni at 2.58 Å, 2 Rb at 3.71 and 3.73 Å and 2 Cs at 3.88 and 3.95 Å"}, "lowest_mixture_of_other_formulas": [{"formula": "CsNiI3", "space_group": "P6_3/mmc", "share_of_atoms": 0.714, "formation_energy_eV_per_atom": -0.891}, {"formula": "RbI", "space_group": "Fm-3m", "share_of_atoms": 0.286, "formation_energy_eV_per_atom": -1.71, "structure_is_from": "the Materials Project"}], "energy_above_that_mixture_meV_per_atom": 18}, "structure": {"cell": {"a": 7.264, "b": 7.996, "c": 10.653, "beta": 106.1}, "sites": [["Cs", "2e", 0.2088, 0.25, 0.4159], ["Rb", "2e", 0.6574, 0.25, 0.9593], ["Ni", "2e", 0.0961, 0.25, 0.7954], ["I", "2e", 0.184, 0.25, 0.0494], ["I", "2e", 0.7565, 0.25, 0.6358], ["I", "4f", 0.2734, -0.005, 0.7355]], "relaxed_in": "r²SCAN+U+rVV10 (U = 2.4 eV on Ni)", "before_relaxation": {"source": "a calculated one from the Alexandria database", "space_group": "P2_1/m", "cell": {"a": 7.587, "b": 8.213, "c": 10.969, "beta": 108.32}, "sites": [["Cs", "2e", 0.201, 0.25, 0.4191], ["Rb", "2e", 0.667, 0.25, 0.956], ["Ni", "2e", 0.0935, 0.25, 0.7991], ["I", "2e", 0.1969, 0.25, 0.0458], ["I", "2e", 0.7654, 0.25, 0.6369], ["I", "4f", 0.2605, 0.0028, 0.7406]]}}, "notes_on_the_results": {"notes": ["Occupations of the d shells' natural orbitals, out of 1 for each spin, with U = 2.4 eV on Ni: Ni, majority 1.00 × 5 and minority 1.00 × 2, 0.99, 0.23, 0.21.", "The electrons with a U may settle in several states, and this is the lowest that a search found in this cell.", "Its band edges weren't searched for again with spin–orbit coupling, so its gap with that may be too wide."]}, "run_times": {"relaxation_and_ground_state": ["The learned potential PET-OMat, first guess at the structure, which DFT may not use (14 atoms): 10 s on 4 vCPUs (AMD EPYC).", "Our DFT code, r²SCAN+U+rVV10 single point, 12 runs (spin-polarised): from 10 s to 25 s (both of those: 28 atoms, 9 k-points, light settings) on 16 vCPUs, summing to 3.1 min.", "Our DFT code, r²SCAN+U+rVV10 single point, 8 runs (14 atoms, light settings): from 26 s (12 k-points) to 77 s (18 k-points, spin-polarised) on 4 vCPUs (Intel Xeon), summing to 8.2 min.", "Our DFT code, r²SCAN+U+rVV10 search for the lowest filling of the orbitals (14 atoms, 6 k-points, spin-polarised, light settings): 5.7 min on 4 vCPUs (Intel Xeon).", "Our DFT code, r²SCAN+U+rVV10 search for the lowest filling of the orbitals (28 atoms, 3 k-points, spin-polarised, light settings): 73 s on 16 vCPUs (Intel Xeon).", "Our DFT code, r²SCAN+U+rVV10 relaxation, 4 runs (spin-polarised): from 20 s (14 atoms, 72 k-points, 2 steps) to 1.9 min (28 atoms, 36 k-points, 3 steps) on 16 vCPUs, summing to 3.9 min.", "Our DFT code, r²SCAN+U+rVV10 single point with band energies, 3 runs (28 atoms, spin-polarised): from 60 s (9 k-points, bands at 13 k-points) to 3.0 min (36 k-points, bands at 51 k-points) on 16 vCPUs (Intel Xeon), summing to 6.9 min.", "Our DFT code, r²SCAN+U+rVV10+SOC single point with band energies (28 atoms, 9 k-points, bands at 13 k-points): 4.3 min on 16 vCPUs (Intel Xeon).", "Together these used 6.1 vCPU-hours."]}}